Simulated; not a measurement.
{"material": "Hf₃Ge₂ on InP(001)", "family": "metallic compounds on III–V and II–VI semiconductors", "design": {"semiconductor": "InP", "face": "(001)", "contact": "Hf3Ge2"}, "name": "Hf₃Ge₂ on InP(001)", "semiconductor": "InP", "semiconductor_face": "(001)", "contact": "Hf3Ge2", "contact_structure": "U₃Si₂ type", "contact_space_group": "P4/mbm", "spin": "none, so any magnetic order is left out", "terminating_element": null, "segregated_element": null, "method": "Periodic cells of alternating semiconductor and contact, each with two interfaces and its own orientation of the contact, which takes the strain. The learned potential PET-MAD chose each cell's endings and arrangement. Our DFT code then relaxed all but the semiconductor's middle in r²SCAN (PAW, 480 eV). A barrier joins r²SCAN's Fermi level to the bulk's HSE06 band edges through the electrostatic potential in that middle, with spin–orbit coupling in the valence edge. It and the interface energy are means of the cell's two interfaces. The interface energy is against the bulk semiconductor and the strained contact, whose strain energy is the learned potential's, at the chemical potentials given, which are in the middle of any range that is left free, and against the pure element for any added atoms. That with no reservoir has each cell at the potentials that favour it least, of those that the two crystals allow. A relaxation has settled once its forces are under 0.12 eV/Å and the next step promises under 0.03 eV, or once they are under 0.35 eV/Å and two steps have gained under 0.03 eV.", "check_against_measurements": {"summary": "This method failed its comparison with measurements on such contacts. Against 47 published barriers of cleanly laid contacts on III–V crystals, nearly all pure metals and two on an antimony-covered face, it was 0.30 eV off (root mean square), and 0.19 eV too low on average. The difference between two contacts on one crystal was 0.22 eV off, which is worse than the 0.17 eV of predicting none, though the difference between two semiconductors under one metal did beat that. These compounds, the ordered alloys and interface energies are unchecked. So these values are this method's, and aren't known to be a real contact's.", "properties": {}}, "notes": ["every interface is clean and at 0 K; the search lets the outer 3 to 4 Å of each crystal mix, which for a reactive metal can take up most or all of the contact, as that may be only 11 Å thick", "the search is short and can miss the lowest arrangement, and the barriers have no image lowering or band bending", "the k-mesh is shifted to leave out the zone's centre, so states at a band's very edge aren't sampled; a negative barrier means that the Fermi level lies in the band, and its size is rough", "VASP supplied the band edges' small steps from the k-mesh to the true extrema, and the spin–orbit shift"], "caution": "Some of these results are doubtful; see the notes after them.", "electron_barrier_eV": 0.52, "hole_barrier_eV": 0.81, "hse06_band_gap_eV": 1.34, "interface_energy_J_per_m2": 0.48, "interface_energy_with_no_reservoir_J_per_m2": 1.1, "values_are": "means over the cells", "cells_without_a_result": 0, "barrier_standard_error_eV": 0.3, "barrier_standard_error_is": "from the difference between a cell's two interfaces", "chemical_potentials_against_the_elements_eV": {"In": -0.38, "P": -0.38, "Hf": -0.63, "Ge": -0.95}, "cells": [{"contact_face": "(100)", "contact_strains_percent": [6.2, -6.6], "area_angstrom2": 104.6, "formula": "Ge29Hf52In48P55", "electron_barrier_eV": 0.52, "hole_barrier_eV": 0.81, "interface_energy_J_per_m2": 0.48, "rough_electron_barriers_at_the_semiconductors_upper_and_lower_faces_from_the_field_in_its_middle_eV": [0.23, 0.82], "k_mesh": [4, 2, 1], "largest_force_eV_per_angstrom": 0.106, "relaxation_settled": true, "thickest_mixed_layer_angstrom": 2.0, "contact_atoms": 81, "contact_atoms_over_3.6_angstrom_from_the_semiconductors": 49, "structure_from_the_learned_potential": {"lattice_angstrom": [[8.349, 0.0, 0.0], [0.0, 12.523, 0.0], [-0.155, 4.112, 39.906]], "species": ["Ge", "Ge", "Ge", "Hf", "Ge", "Hf", "Hf", "Hf", "Hf", "Hf", "Hf", "Hf", "P", "Ge", "Ge", "Ge", "Hf", "Hf", "Hf", "Hf", "P", "P", "P", "P", "P", "P", "In", "In", "In", "In", "In", "In", "P", "P", "P", "P", "P", "P", "In", "In", "In", "In", "In", "In", "P", "P", "P", "P", "P", "P", "In", "In", "In", "In", "In", "In", "P", "P", "P", "P", "P", "P", "In", "In", "In", "In", "In", "In", "P", "P", "P", "P", "P", "P", "In", "In", "In", "In", "In", "In", "P", "P", "P", "P", "P", "P", "In", "In", "In", "In", "In", "In", "P", "P", "P", "P", "P", "P", "In", "In", "In", "In", "In", "In", "P", "P", "P", "P", "P", "P", "In", "In", "In", "In", "In", "In", "P", "Hf", "P", "P", "Hf", "P", "Hf", "Hf", "Ge", "Ge", "P", "P", "Hf", "Hf", "Hf", "Hf", "Hf", "Hf", "Hf", "Hf", "Ge", "Ge", "Ge", "Ge", "Hf", "Hf", "Hf", "Hf", "Ge", "Ge", "Ge", "Ge", "Hf", "Hf", "Hf", "Hf", "Hf", "Hf", "Hf", "Hf", "Ge", "Ge", "Ge", "Ge", "Hf", "Hf", "Hf", "Hf", "Ge", "Ge", "Ge", "Ge", "Hf", "Hf", "Hf", "Hf", "Hf", "Hf", "Hf", "Hf", "Ge", "Ge", "Ge", "Ge", "Hf", "Hf", "Hf", "Hf"], "cartesian_positions_angstrom": [[0.427, 10.831, -15.75], [2.603, 7.621, -15.735], [6.675, 1.396, -15.638], [3.592, 10.093, -15.7], [4.601, 4.443, -15.578], [5.575, 6.929, -15.636], [7.619, 3.874, -15.607], [1.436, 0.75, -15.605], [0.364, 8.594, -14.44], [6.374, 11.619, -14.405], [4.251, 2.105, -14.252], [2.253, 5.491, -14.233], [3.686, 12.151, -14.304], [1.554, 3.005, -14.236], [7.772, 6.2, -14.174], [5.821, 9.069, -14.128], [1.283, 11.373, -13.173], [3.459, 8.268, -13.13], [5.6, 4.88, -12.985], [7.578, 1.828, -12.942], [0.006, 4.356, -12.84], [1.951, 1.315, -12.689], [1.297, 9.101, -12.108], [7.361, 11.913, -12.11], [5.263, 2.596, -12.032], [3.537, 6.045, -12.035], [6.852, 6.307, -10.516], [5.763, 10.572, -10.437], [1.511, 6.273, -10.321], [1.226, 2.054, -10.242], [2.789, 10.313, -10.228], [6.627, 2.13, -9.926], [6.373, 8.427, -9.04], [1.997, 12.452, -8.964], [2.01, 4.117, -8.916], [2.224, 8.289, -8.795], [6.301, 4.352, -8.785], [6.132, 12.496, -8.734], [4.031, 12.564, -7.339], [4.135, 4.178, -7.458], [4.337, 8.295, -7.403], [-0.048, 12.43, -7.38], [0.014, 4.202, -7.293], [0.053, 8.412, -7.445], [4.154, 2.128, -5.901], [4.188, 6.233, -5.905], [4.173, 10.417, -5.919], [0.004, 2.043, -5.91], [0.011, 6.329, -5.899], [0.0, 10.408, -5.87], [6.262, 10.436, -4.428], [6.262, 2.087, -4.428], [6.262, 6.262, -4.428], [2.087, 10.436, -4.428], [2.087, 2.087, -4.428], [2.087, 6.262, -4.428], [6.262, 0.0, -2.952], [6.262, 4.174, -2.952], [6.262, 8.349, -2.952], [2.087, 0.0, -2.952], [2.087, 4.174, -2.952], [2.087, 8.349, -2.952], [0.0, 8.349, -1.476], [0.0, 12.524, -1.476], [0.0, 4.174, -1.476], [4.174, 8.349, -1.476], [4.174, 12.524, -1.476], [4.174, 4.174, -1.476], [0.0, 10.436, 0.0], [0.0, 2.087, 0.0], [0.0, 6.262, 0.0], [4.174, 10.436, 0.0], [4.174, 2.087, 0.0], [4.174, 6.262, 0.0], [2.087, 6.262, 1.476], [2.087, 10.436, 1.476], [2.087, 2.087, 1.476], [6.262, 6.262, 1.476], [6.262, 10.436, 1.476], [6.262, 2.087, 1.476], [2.087, 8.349, 2.952], [2.087, 0.0, 2.952], [2.087, 4.174, 2.952], [6.262, 8.349, 2.952], [6.262, 0.0, 2.952], [6.262, 4.174, 2.952], [4.174, 4.174, 4.428], [4.174, 8.349, 4.428], [4.174, 12.524, 4.428], [0.0, 4.174, 4.428], [0.0, 8.349, 4.428], [0.0, 0.0, 4.428], [4.154, 6.274, 5.926], [4.22, 10.417, 5.944], [4.248, 2.089, 5.904], [-0.155, 6.283, 5.897], [0.046, 10.406, 5.93], [0.01, 2.092, 5.904], [6.294, 2.174, 7.421], [6.183, 6.418, 7.504], [6.325, 10.433, 7.428], [2.142, 1.957, 7.294], [1.972, 6.305, 7.235], [2.132, 10.286, 7.414], [1.954, 4.148, 8.537], [2.185, 12.39, 8.793], [6.597, 0.068, 8.846], [6.036, 8.476, 9.092], [1.978, 8.19, 8.968], [6.176, 4.34, 9.086], [4.427, 0.036, 10.018], [8.388, 3.452, 10.054], [3.773, 4.425, 10.237], [8.234, 8.013, 10.428], [3.803, 7.393, 10.59], [0.262, 0.332, 10.533], [3.584, 2.184, 11.472], [6.345, 5.676, 11.631], [7.868, 10.426, 11.705], [4.405, 10.658, 12.068], [5.866, 8.693, 12.232], [0.262, 4.858, 12.41], [2.89, 12.486, 12.507], [1.171, 2.459, 12.544], [3.16, 7.771, 13.258], [0.96, 10.903, 13.489], [7.232, 1.499, 13.54], [5.123, 4.686, 13.578], [0.323, 8.332, 13.619], [6.432, 11.591, 13.643], [2.432, 5.258, 13.772], [4.582, 2.254, 13.807], [3.344, 10.003, 14.667], [7.409, 3.783, 14.732], [5.415, 6.858, 14.803], [1.066, 0.599, 14.948], [6.376, 9.317, 14.984], [4.144, 12.524, 15.065], [2.153, 3.036, 15.115], [0.061, 6.22, 15.166], [0.21, 10.493, 16.058], [2.314, 7.42, 15.988], [6.424, 1.184, 16.09], [4.371, 4.313, 16.091], [2.483, 11.714, 16.928], [4.572, 8.615, 16.883], [0.337, 2.395, 16.968], [6.652, 5.488, 16.962], [7.545, 7.974, 17.216], [1.29, 4.847, 17.221], [5.463, 11.095, 17.158], [3.36, 1.702, 17.252], [2.334, 9.524, 18.386], [4.387, 6.428, 18.384], [0.233, 0.157, 18.383], [6.466, 3.296, 18.427], [7.684, 10.175, 18.662], [1.421, 7.04, 18.669], [5.6, 0.758, 18.678], [3.497, 3.912, 18.699], [3.328, 12.094, 19.577], [5.395, 8.988, 19.57], [1.207, 2.739, 19.598], [7.471, 5.877, 19.603], [1.058, 10.935, 20.507], [3.122, 7.81, 20.52], [7.293, 1.56, 20.526], [5.186, 4.709, 20.527], [0.149, 8.438, 20.782], [2.209, 5.315, 20.8], [6.445, 11.552, 20.772], [4.324, 2.168, 20.796], [3.264, 9.98, 22.02], [5.311, 6.888, 22.052], [1.162, 0.602, 21.991], [7.389, 3.762, 22.014], [6.238, 9.355, 22.203], [-0.054, 6.24, 22.237], [4.194, 12.456, 22.175], [2.049, 3.094, 22.209], [0.19, 10.523, 23.128], [2.229, 7.434, 23.146], [6.46, 1.105, 23.137], [4.315, 4.299, 23.114]]}, "structure_relaxed_in_r2scan": {"lattice_angstrom": [[8.349, 0.0, 0.0], [0.0, 12.523, 0.0], [-0.145, 4.107, 39.926]], "species": ["Ge", "Ge", "Ge", "Hf", "Ge", "Hf", "Hf", "Hf", "Hf", "Hf", "Hf", "Hf", "P", "Ge", "Ge", "Ge", "Hf", "Hf", "Hf", "Hf", "P", "P", "P", "P", "P", "P", "In", "In", "In", "In", "In", "In", "P", "P", "P", "P", "P", "P", "In", "In", "In", "In", "In", "In", "P", "P", "P", "P", "P", "P", "In", "In", "In", "In", "In", "In", "P", "P", "P", "P", "P", "P", "In", "In", "In", "In", "In", "In", "P", "P", "P", "P", "P", "P", "In", "In", "In", "In", "In", "In", "P", "P", "P", "P", "P", "P", "In", "In", "In", "In", "In", "In", "P", "P", "P", "P", "P", "P", "In", "In", "In", "In", "In", "In", "P", "P", "P", "P", "P", "P", "In", "In", "In", "In", "In", "In", "P", "Hf", "P", "P", "Hf", "P", "Hf", "Hf", "Ge", "Ge", "P", "P", "Hf", "Hf", "Hf", "Hf", "Hf", "Hf", "Hf", "Hf", "Ge", "Ge", "Ge", "Ge", "Hf", "Hf", "Hf", "Hf", "Ge", "Ge", "Ge", "Ge", "Hf", "Hf", "Hf", "Hf", "Hf", "Hf", "Hf", "Hf", "Ge", "Ge", "Ge", "Ge", "Hf", "Hf", "Hf", "Hf", "Ge", "Ge", "Ge", "Ge", "Hf", "Hf", "Hf", "Hf", "Hf", "Hf", "Hf", "Hf", "Ge", "Ge", "Ge", "Ge", "Hf", "Hf", "Hf", "Hf"], "cartesian_positions_angstrom": [[0.432, 10.828, -15.782], [2.567, 7.63, -15.712], [6.679, 1.398, -15.683], [3.558, 10.094, -15.666], [4.589, 4.453, -15.614], [5.554, 6.935, -15.616], [7.608, 3.891, -15.574], [1.399, 0.763, -15.595], [0.301, 8.62, -14.386], [6.33, 11.648, -14.399], [4.269, 2.123, -14.291], [2.222, 5.511, -14.229], [3.667, 12.198, -14.357], [1.545, 3.017, -14.236], [7.774, 6.199, -14.155], [5.772, 9.106, -14.152], [1.264, 11.385, -13.184], [3.468, 8.284, -13.085], [5.57, 4.86, -12.974], [7.571, 1.848, -12.992], [-0.038, 4.396, -12.802], [1.966, 1.313, -12.695], [1.29, 9.109, -12.089], [7.36, 11.87, -12.13], [5.232, 2.555, -12.036], [3.547, 6.043, -12.017], [6.995, 6.28, -10.482], [5.752, 10.572, -10.417], [1.55, 6.275, -10.281], [1.24, 2.069, -10.257], [2.81, 10.297, -10.232], [6.655, 2.105, -9.97], [6.358, 8.406, -9.049], [2.009, 12.454, -8.975], [2.039, 4.105, -8.908], [2.221, 8.284, -8.77], [6.315, 4.328, -8.808], [6.141, 12.498, -8.731], [4.03, 12.566, -7.342], [4.159, 4.173, -7.46], [4.343, 8.286, -7.399], [-0.031, 12.422, -7.385], [0.026, 4.198, -7.301], [0.041, 8.412, -7.455], [4.158, 2.127, -5.896], [4.19, 6.226, -5.901], [4.173, 10.418, -5.919], [0.002, 2.04, -5.913], [0.008, 6.325, -5.902], [-0.002, 10.405, -5.867], [6.262, 10.436, -4.428], [6.262, 2.087, -4.428], [6.262, 6.262, -4.428], [2.087, 10.436, -4.428], [2.087, 2.087, -4.428], [2.087, 6.262, -4.428], [6.262, 0.0, -2.952], [6.262, 4.174, -2.952], [6.262, 8.349, -2.952], [2.087, 0.0, -2.952], [2.087, 4.174, -2.952], [2.087, 8.349, -2.952], [0.0, 8.349, -1.476], [0.0, 12.524, -1.476], [0.0, 4.174, -1.476], [4.174, 8.349, -1.476], [4.174, 12.524, -1.476], [4.174, 4.174, -1.476], [0.0, 10.436, 0.0], [0.0, 2.087, 0.0], [0.0, 6.262, 0.0], [4.174, 10.436, 0.0], [4.174, 2.087, 0.0], [4.174, 6.262, 0.0], [2.087, 6.262, 1.476], [2.087, 10.436, 1.476], [2.087, 2.087, 1.476], [6.262, 6.262, 1.476], [6.262, 10.436, 1.476], [6.262, 2.087, 1.476], [2.087, 8.349, 2.952], [2.087, 0.0, 2.952], [2.087, 4.174, 2.952], [6.262, 8.349, 2.952], [6.262, 0.0, 2.952], [6.262, 4.174, 2.952], [4.174, 4.174, 4.428], [4.174, 8.349, 4.428], [4.174, 12.524, 4.428], [0.0, 4.174, 4.428], [0.0, 8.349, 4.428], [0.0, 0.0, 4.428], [4.151, 6.28, 5.92], [4.225, 10.424, 5.937], [4.256, 2.088, 5.897], [-0.166, 6.284, 5.895], [0.044, 10.412, 5.924], [0.013, 2.092, 5.903], [6.301, 2.17, 7.426], [6.173, 6.426, 7.516], [6.334, 10.451, 7.437], [2.154, 1.961, 7.294], [1.964, 6.302, 7.23], [2.132, 10.292, 7.411], [1.98, 4.157, 8.538], [2.177, 12.396, 8.792], [6.6, 0.085, 8.876], [6.026, 8.504, 9.077], [1.964, 8.18, 8.97], [6.18, 4.315, 9.054], [4.412, 0.048, 10.009], [8.395, 3.486, 10.035], [3.783, 4.457, 10.255], [8.217, 7.937, 10.409], [3.831, 7.416, 10.554], [0.288, 0.356, 10.57], [3.544, 2.2, 11.463], [6.304, 5.667, 11.657], [7.874, 10.402, 11.725], [4.416, 10.676, 12.108], [5.871, 8.696, 12.196], [0.272, 4.891, 12.384], [2.873, 12.498, 12.498], [1.165, 2.478, 12.529], [3.145, 7.78, 13.243], [0.965, 10.888, 13.495], [7.236, 1.495, 13.551], [5.122, 4.675, 13.615], [0.286, 8.337, 13.645], [6.412, 11.596, 13.637], [2.436, 5.251, 13.731], [4.597, 2.24, 13.789], [3.346, 9.98, 14.692], [7.4, 3.79, 14.727], [5.438, 6.852, 14.8], [1.076, 0.591, 14.94], [6.377, 9.339, 15.022], [4.126, 12.52, 15.07], [2.142, 3.039, 15.121], [0.054, 6.207, 15.153], [0.216, 10.492, 16.068], [2.314, 7.411, 15.99], [6.391, 1.21, 16.097], [4.357, 4.309, 16.102], [2.485, 11.718, 16.936], [4.579, 8.611, 16.892], [0.336, 2.391, 16.968], [6.66, 5.49, 16.968], [7.537, 7.974, 17.227], [1.272, 4.85, 17.214], [5.462, 11.107, 17.149], [3.328, 1.711, 17.26], [2.323, 9.529, 18.386], [4.393, 6.426, 18.386], [0.212, 0.156, 18.393], [6.449, 3.289, 18.422], [7.676, 10.172, 18.686], [1.422, 7.041, 18.681], [5.578, 0.76, 18.698], [3.481, 3.92, 18.712], [3.318, 12.099, 19.595], [5.399, 8.986, 19.589], [1.202, 2.729, 19.604], [7.488, 5.854, 19.608], [1.055, 10.922, 20.51], [3.132, 7.804, 20.523], [7.3, 1.533, 20.523], [5.208, 4.687, 20.521], [0.15, 8.422, 20.815], [2.236, 5.304, 20.819], [6.432, 11.537, 20.804], [4.331, 2.154, 20.809], [3.266, 9.966, 22.044], [5.322, 6.862, 22.044], [1.188, 0.584, 22.01], [7.406, 3.739, 22.009], [6.234, 9.334, 22.249], [-0.048, 6.216, 22.255], [4.168, 12.453, 22.222], [2.041, 3.083, 22.225], [0.186, 10.53, 23.14], [2.231, 7.43, 23.152], [6.468, 1.093, 23.148], [4.321, 4.276, 23.097]]}}], "notes_on_the_results": {"notes": ["in cell 1 the two interfaces together are rich in the semiconductor's anions, as the search could choose among a face's endings and add atoms; a real contact with fewer to draw on could have another barrier", "in its cell the two crystals have mixed, so the interface isn't abrupt: the barrier there is that of the mixed layer found, and not of the contact's own crystal and face, and the interface energy includes the heat of that reaction, as far as this thin cell and short search let it go", "the search could add or remove atoms at the chemical potentials given, as if from a reservoir, and the interface energy includes what that gained; had the two crystals been their only source, with pure elements left over, the same cells would give 1.10 J/m², or less if those elements reacted in turn"]}, "run_times": ["structure search with the learned potential PET-MAD (184 atoms): 1,296 s on 16 vCPUs (AMD EPYC).", "r²SCAN relaxation in our DFT code (184 atoms): 361 s on 16 vCPUs (AMD EPYC).", "r²SCAN single point in our DFT code (184 atoms): 1,375 s on 60 vCPUs (Intel Xeon)."]}